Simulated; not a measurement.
{"formula": "NaPt3B", "space_group": "P6/mmm", "property": "surface energy and work function", "of": {"face": "(1 0 -1 1)", "terminations": ["Na, with 3 Pt at 0.90 Å beneath it as cut", "3 Pt, with B at 0.31 Å beneath it as cut"]}, "method": {"name": "r²SCAN on a slab", "program": "dft", "known_error": "In our r²SCAN tests, work functions were 0.2 eV too low on average and up to 0.7 (37 faces of 16 crystals), and five elements' mean surface energies within 21% of measurement; compounds' are untested."}, "notes": ["The surface stress is rough: in our test on one face of a metal, it went from 0.8 to 1.9 N/m with the mesh and the thickness.", "The cut breaks 24.5 Na–Pt (3.09 to 3.12 Å), 17.2 Pt–Pt (2.68 to 2.85 Å), 4.9 Pt–B (2.15 Å) and 2.5 Na–Na (2.76 Å) bonds per nm², for the two new faces together.", "The slab's two sides differ, so its energy and stress are their means, and any pair of numbers is in the order of the terminations.", "The slab is bare and stoichiometric. A learned potential (PET-OMat) chose its cut and starting positions, from which r²SCAN relaxed it, with its middle held. A reconstruction may have been missed, and no other thickness was tried.", "The values leave out spin–orbit coupling."], "caution": "The crystal's structure or ground state is in some doubt; see the notes after the results.", "structure": {"cell": {"a": 5.56, "c": 5.523}, "sites": [["Na", "1a", 0, 0, 0], ["Na", "1b", 0, 0, 0.5], ["Pt", "6i", 0.5, 0, 0.2577], ["B", "2c", "1/3", "2/3", 0]], "relaxed_in": "r²SCAN", "starting_structure": "a calculated one from the Materials Project", "slab": {"atoms": 30, "thickness_A": 10.9, "surface_cell": {"a": 5.56, "b": 7.84, "gamma": 69.2}}}, "values": {"mean_surface_energy_J_per_m2": 1.66, "work_function_eV": [3.56, 4.86], "mean_tensile_surface_stress_averaged_over_directions_N_per_m": 1.6, "outer_atoms_move_out_from_slab_middle_A": [{"Na": 0.22}, {"Pt": -0.07}]}, "ground_state": {"method": "r²SCAN", "program": "dft", "energy_above_hull_meV_per_atom": 0, "magnetic_order": "none"}, "notes_on_the_results": {"notes": ["Another cut of this face gives 1.64 J/m².", "The remaining notes are on the crystal's structure and ground state.", "Learned potentials relaxed some other structures of this formula and put them higher, and DFT didn't calculate them, so one may still be lower."]}, "run_times": {"this_property": ["The learned potential PET-OMat, first guess at the structure, which DFT may not use (10 atoms): 8 s on 4 vCPUs (AMD EPYC).", "The learned potential PET-OMat, screening and relaxations of candidate slabs, 3 runs (at most 112 atoms): from 56 s (1 face) to 4.1 min (12 faces) on 16 vCPUs (AMD EPYC), summing to 6.8 min.", "r²SCAN relaxation in a fixed cell, 5 runs (cell with vacuum): from 20 s (30 atoms, 49 k-points, 5 steps) to 1.9 min (60 atoms, 20 k-points, 5 steps) on 16 vCPUs (AMD EPYC), summing to 4.8 min.", "r²SCAN single point, 8 runs: from 22 s (30 atoms, 100 k-points, cell with vacuum) to 1.8 min (60 atoms, 35 k-points, cell with vacuum) on 16 vCPUs (AMD EPYC), summing to 7.4 min.", "r²SCAN single point, 2 runs (10 atoms): 25 s (1,200 k-points) and 99 s (1,400 k-points) on 4 vCPUs (AMD EPYC).", "Together these used 5.2 vCPU-hours.", "These runs were for 5 cuts of its faces together."]}}